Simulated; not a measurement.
{"material": "amorphous Hf₅₀Pb₅₀ oxide", "family": "optical oxide films and glasses", "design": {"base": "Pb", "second": "Hf", "second_percent": 50, "third": null, "third_percent": 0, "fourth": null, "fourth_percent": 0}, "nominal_atomic_percent": {"Hf": 20.0, "O": 60.0, "Pb": 20.0}, "method": "One cell of this glass, which learned potentials quenched from the melt and DFT then relaxed. One cell's values scatter about the glass's. Springs kept the hot anions from pairing. So fast a quench leaves more disorder than a real glass has, and the composition may really crystallise or unmix. VASP then calculated the cells in r²SCAN+rVV10 at one k-point, without spin. A cell counts as relaxed if no force is over 0.15 eV/Å. A learned potential proposes how the ions follow a strain or a field, and directions in which it slides are pinned. That can leave one cell's modulus a fifth too high. The moduli are Voigt's averages, an upper bound. Neighbours are counted within 1.32 times the cation's usual distance to its three nearest anions, and their means are over the cations. The mean bond length averages each kind of bond's median. The formation energy is from the elements' crystals and molecules, whose runs had their own cutoff and k-meshes, with no correction. The electrons' responses are plain r²SCAN's. The spectrum is of independent electrons on a finer mesh, with the empty bands raised by HSE06's shift. Tauc's line is fitted where α is 30,000 to 200,000 per cm, and no gap is given where it ends well below the cells' lowest transitions. The index is at 633 nm, from ε∞ in a finite field, with that spectrum's dispersion.", "check_against_measurements": {"summary": "Against measurements on dense films and bulk glasses of oxides and oxynitrides, this method's mean error, and its root-mean-square error in a change, were: density 1% low and 5% (45 cases); Young's modulus 18% low and 21% (29 cases); index 1% high and 3% (34 cases); dielectric constant κ 3% low and 37% (76 cases); Tauc gap 13% low and 23% (31 cases, and 1 with no value). Over amorphous materials of all sorts, they were 1% high and 2% for 50 bond lengths, and 1% high and 13% for 53 coordination numbers. No formation energy or thermal conductivity was compared.", "properties": {"density": {"bar": "met", "least_change_taken_as_resolved": "12%"}, "Young's modulus": {"bar": "missed, with an error in a change of 21% (23% among films), against a bar of 11% and 64% for predicting no change", "least_change_taken_as_resolved": "26%"}, "refractive index": {"bar": "missed, with an error in a change of 4.1% among films, against a bar of 3.5% and 19% for predicting no change", "least_change_taken_as_resolved": "7%"}, "dielectric constant κ": {"bar": "missed, with an error in a change of 37% (45% among films), against a bar of 15% and 90% for predicting no change", "least_change_taken_as_resolved": "57%"}, "Tauc gap": {"bar": "missed, with an error in a change of 23%, against a bar of 9% and 39% for predicting no change", "least_change_taken_as_resolved": "26%"}, "mean bond length": {"bar": "missed, with an error in a change of 2.7% among films, against a bar of 2% and 22% for predicting no change", "least_change_taken_as_resolved": "4%"}, "mean coordination number": {"bar": "missed, with an error in a change of 13% (15% among films), against a bar of 10% and 69% for predicting no change", "least_change_taken_as_resolved": "17%"}}}, "atoms_in_the_cell": {"Hf": 20, "O": 60, "Pb": 20}, "density_g_per_cm3": 9.001, "youngs_modulus_gpa": 63.222, "mean_coordination": 5.375, "mean_bond_length_angstrom": 2.268, "formation_energy_ev_per_atom": -2.698, "static_dielectric_constant": 22.848, "refractive_index": 2.293, "tauc_gap_ev": 3.121, "bulk_modulus_gpa": 51.543, "shear_modulus_gpa": 24.399, "electronic_dielectric_constant": 4.945, "hse06_gap_between_levels_at_gamma_ev": 3.131, "failures": [], "structure_from_the_learned_potential": {"cubic_cell_side_angstrom": 11.793, "positions_angstrom": {"Hf": [[4.587, 2.158, 6.901], [1.458, 7.306, 9.612], [6.917, 3.839, 4.617], [1.187, 2.26, 5.743], [2.433, 1.433, 10.155], [9.638, 4.149, 6.393], [2.321, 11.067, 0.924], [1.126, 5.244, 7.047], [4.14, 9.812, 10.23], [9.8, 5.612, 9.246], [5.901, 9.612, 1.182], [7.328, 0.806, 2.43], [9.499, 5.509, 0.926], [6.752, 5.16, 7.548], [2.507, 5.654, 4.061], [11.15, 1.891, 8.19], [6.128, 6.954, 4.012], [5.382, 1.163, 0.07], [8.012, 9.481, 3.942], [0.772, 7.569, 1.025]], "O": [[5.793, 2.282, 1.879], [8.944, 4.58, 4.543], [6.432, 5.131, 3.135], [5.144, 2.972, 5.096], [2.446, 3.347, 10.745], [4.144, 6.644, 4.329], [3.416, 7.991, 9.789], [4.882, 9.829, 8.287], [3.908, 9.789, 0.489], [5.211, 11.685, 10.286], [2.514, 5.835, 8.434], [5.259, 3.821, 7.98], [2.474, 11.473, 2.84], [10.421, 5.171, 11.063], [9.597, 0.688, 8.211], [10.609, 7.434, 1.338], [7.431, 0.939, 0.162], [8.436, 3.785, 0.959], [6.131, 9.148, 11.019], [11.676, 6.234, 8.621], [2.865, 4.28, 2.587], [1.615, 6.202, 11.555], [10.75, 4.954, 2.371], [8.789, 5.913, 7.308], [7.688, 4.787, 9.432], [2.429, 11.001, 10.259], [1.347, 9.961, 5.198], [8.793, 7.395, 9.623], [9.308, 0.833, 2.069], [7.745, 2.216, 3.808], [3.306, 1.032, 0.262], [5.618, 11.52, 1.669], [8.086, 6.923, 0.598], [0.848, 3.298, 7.54], [0.529, 8.507, 10.973], [3.423, 1.669, 8.508], [5.57, 8.251, 2.525], [5.541, 2.833, 10.79], [6.206, 7.036, 8.126], [6.441, 8.884, 5.191], [1.485, 9.282, 1.725], [11.19, 5.287, 5.981], [2.049, 4.154, 5.428], [1.454, 6.81, 2.819], [3.014, 1.405, 5.815], [1.655, 6.762, 5.731], [0.48, 11.555, 0.44], [0.515, 0.674, 6.921], [8.159, 7.48, 3.77], [1.315, 8.741, 8.155], [9.475, 10.116, 5.025], [7.874, 9.862, 1.891], [6.43, 5.706, 5.662], [0.683, 1.782, 3.908], [10.049, 3.686, 8.437], [7.642, 3.483, 6.619], [0.489, 1.354, 9.749], [10.58, 2.39, 6.01], [5.852, 0.625, 6.973], [7.008, 11.344, 4.047]], "Pb": [[9.218, 8.833, 0.215], [5.242, 10.839, 5.247], [8.948, 0.478, 6.031], [3.666, 2.201, 3.263], [8.186, 8.1, 7.529], [1.322, 4.134, 0.795], [0.115, 8.43, 6.308], [2.774, 9.016, 3.58], [2.227, 11.066, 7.078], [10.338, 6.499, 4.002], [6.63, 6.899, 10.601], [0.235, 11.401, 3.43], [3.97, 4.689, 9.944], [6.208, 4.334, 1.042], [4.078, 7.789, 7.458], [0.041, 10.668, 10.234], [6.651, 11.102, 8.72], [7.306, 2.613, 9.383], [9.47, 1.745, 0.105], [10.179, 2.819, 3.315]]}}, "structure_relaxed_by_dft": {"cubic_cell_side_angstrom": 11.696, "positions_angstrom": {"Hf": [[4.615, 2.098, 6.857], [1.431, 7.263, 9.503], [6.904, 3.756, 4.55], [1.207, 2.159, 5.727], [2.433, 1.414, 10.086], [9.572, 4.137, 6.354], [2.32, 10.896, 0.92], [1.15, 5.192, 6.923], [4.145, 9.755, 10.109], [9.714, 5.641, 9.175], [5.903, 9.593, 1.174], [7.317, 0.711, 2.416], [9.235, 5.529, 0.917], [6.703, 5.133, 7.486], [2.507, 5.529, 3.943], [11.041, 1.898, 8.178], [6.149, 6.872, 3.99], [5.315, 1.183, 0.133], [7.951, 9.412, 3.863], [0.732, 7.448, 0.978]], "O": [[5.804, 2.26, 1.933], [8.878, 4.543, 4.514], [6.508, 5.093, 3.077], [5.128, 2.92, 5.057], [2.425, 3.319, 10.682], [4.151, 6.551, 4.074], [3.395, 7.954, 9.651], [4.94, 9.775, 8.197], [3.92, 9.639, 0.468], [5.123, 11.658, 10.215], [2.535, 5.832, 8.289], [5.241, 3.768, 7.943], [2.48, 11.273, 2.845], [10.272, 5.227, 11.011], [9.446, 0.753, 8.237], [10.461, 7.399, 1.305], [7.351, 0.849, 0.17], [8.154, 3.837, 0.771], [6.158, 9.18, 10.866], [11.599, 6.203, 8.511], [2.937, 4.124, 2.508], [1.642, 6.147, 11.374], [10.485, 4.876, 2.294], [8.71, 5.909, 7.23], [7.622, 4.817, 9.372], [2.399, 10.9, 10.206], [1.248, 9.873, 5.147], [8.715, 7.407, 9.597], [9.302, 0.922, 2.009], [7.783, 2.091, 3.859], [3.243, 1.014, 0.326], [5.505, 11.445, 1.71], [7.884, 7.04, 0.631], [0.847, 3.271, 7.477], [0.45, 8.422, 10.856], [3.405, 1.67, 8.436], [5.686, 8.423, 2.7], [5.451, 2.854, 10.762], [6.136, 7.005, 8.028], [6.552, 8.71, 5.317], [1.536, 9.073, 1.748], [11.112, 5.278, 5.906], [2.047, 4.063, 5.338], [1.294, 6.424, 2.648], [3.039, 1.33, 5.778], [1.686, 6.7, 5.581], [0.446, 11.347, 0.524], [0.508, 0.635, 6.952], [8.16, 7.416, 3.645], [1.264, 8.722, 8.064], [9.467, 10.053, 4.862], [7.834, 10.06, 1.882], [6.346, 5.63, 5.598], [0.709, 1.668, 3.889], [9.969, 3.7, 8.404], [7.591, 3.437, 6.572], [0.473, 1.36, 9.752], [10.49, 2.349, 5.999], [5.933, 0.609, 6.975], [6.913, 11.226, 4.105]], "Pb": [[9.164, 8.8, 0.055], [5.232, 10.634, 5.422], [8.784, 0.529, 5.996], [3.63, 2.007, 3.253], [8.071, 8.138, 7.364], [1.292, 4.097, 0.815], [0.022, 8.331, 6.224], [2.805, 9.012, 3.645], [2.182, 10.87, 7.062], [10.325, 6.469, 3.89], [6.512, 6.884, 10.485], [0.107, 11.217, 3.312], [3.918, 4.7, 9.88], [5.913, 4.343, 1.045], [4.02, 7.725, 7.34], [11.67, 10.616, 10.158], [6.752, 11.002, 8.844], [7.22, 2.635, 9.333], [9.328, 1.858, 0.046], [10.164, 2.761, 3.331]]}}, "run_times": ["melt and quench on the learned potential PET-MAD-S 1.6 (with VASP's single points, to correct its pressure), 6 runs (100 atoms): 7,382 to 7,912 s each on 4 vCPUs (AMD EPYC).", "r²SCAN+rVV10 relaxation in VASP, 6 runs (100 atoms): 523 to 1,856 s each on 16 vCPUs (AMD EPYC, Intel Xeon).", "r²SCAN response to a field in VASP, 3 runs (100 atoms): 1,383 to 3,286 s each on 16 vCPUs (AMD EPYC, Intel Xeon).", "r²SCAN response to a field in VASP (again, by damped steps, as the Born charges had missed their sum rule), 3 runs (100 atoms): 2,037 to 3,852 s each on 16 vCPUs (AMD EPYC, Intel Xeon).", "r²SCAN+rVV10 force constants in VASP, 3 runs (100 atoms): 694 to 1,022 s each on 16 vCPUs (AMD EPYC, Intel Xeon).", "r²SCAN+rVV10 elastic constants in VASP, 6 runs (100 atoms): 1,235 to 2,262 s each on 16 vCPUs (AMD EPYC, Intel Xeon).", "HSE06 levels in VASP, 4 runs (100 atoms): 283 to 528 s each on 16 vCPUs (AMD EPYC, Intel Xeon).", "r²SCAN optical spectrum in VASP, 4 runs (100 atoms): 834 to 1,306 s each on 16 vCPUs (AMD EPYC, Intel Xeon).", "r²SCAN response to a field in VASP, with no result: 24,951 s on 16 vCPUs (AMD EPYC)."]}